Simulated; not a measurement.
{"formula": "CeCrS3", "space_group": "Pnma", "property": "a calculation that gave no result", "of": {"calculation": "magnetocrystalline anisotropy", "settings": {"functional": "r2SCAN", "self-consistent": false}}, "method": {"name": "magnetocrystalline anisotropy, for the crystal as relaxed in r²SCAN", "program": "dft"}, "notes": ["The remaining notes are on the crystal's structure and ground state.", "The measured crystal that matches it was made under high pressure, and may be only metastable at normal pressure.", "r²SCAN leaves the 4f electron of trivalent Ce at the Fermi level, which can make an insulator a metal. A partly filled 4f shell has several states in r²SCAN, and a calculation can end in one that is up to 0.1 eV per atom above the lowest.", "Beside the open 4f shell of trivalent Ce, Eu or Yb, the gap in r²SCAN usually opens at the 4f levels, and was 4 to 8 times too narrow in our tests on five oxides.", "r²SCAN can choose the wrong magnetic order, or give one to a crystal that really has none."], "caution": "The crystal's structure or ground state is in some doubt; see the notes after the results.", "structure": {"cell": {"a": 7.835, "b": 3.785, "c": 13.116}, "sites": [["Ce", "4c", 0.0868, 0.25, 0.1716], ["Cr", "4c", 0.3417, 0.25, 0.9475], ["S", "4c", 0.1963, 0.25, 0.7881], ["S", "4c", 0.3367, 0.25, 0.506], ["S", "4c", 0.4852, 0.25, 0.1073]], "relaxed_in": "r²SCAN", "starting_structure": "a measured one from the Crystallography Open Database"}, "ground_state": {"method": "r²SCAN", "program": "dft", "energy_above_hull_meV_per_atom": 0, "magnetic_order": "ferrimagnetic", "kind_of_order_is_decided_in_this_method": false}, "notes_on_the_results": {"notes": ["The anisotropy is not settled, since the spins' response to spin–orbit coupling comes out unstable. An unstable response may be the method's fault, or the calculated collinear order may be no minimum.", "The remaining notes are on the crystal's structure and ground state.", "The magnetic order is undecided, since the lowest states are too close to rank with confidence.", "Relaxing the crystal in its magnetic order failed or led to another order, so its structure is not its own minimum.", "A distortion to a lower symmetry shifts atoms by up to 0.02 Å, which is averaged out in the structure that is given."]}, "run_times": {"this_calculation": ["r²SCAN single point with force-theorem magnetic anisotropy, with its SCF unconverged (40 atoms, 24 k-points, spin-polarised): 11 min on 16 vCPUs (AMD EPYC).", "r²SCAN single point with force-theorem magnetic anisotropy, stopped by an error, 2 runs (40 atoms, 24 k-points, spin-polarised): 36 to 61 min each on 16 vCPUs (AMD EPYC).", "Together these used 29 vCPU-hours."]}}